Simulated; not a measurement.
{"series": "Reductive elimination of H–NHMe from MH3(NHMe), in the gas", "what_changes": "the central atom, M", "about": "These values are gathered from the members' own records, and the series may have further members that aren't given here. A pair of members is compared in the methods that have both. The methods disagree on it if two put it in opposite orders, each by more than any stated margin, and it's otherwise too close to tell if one is within that margin. Signs are counted likewise. A percentage is null where the mean size is within the margin. Agreement between methods doesn't show that they're right.", "quantities": [{"quantity": "the reaction's enthalpy at 298 K, in kJ/mol", "methods_and_checks": ["Single points, in Gaussian bases, on PBE0-D3(BJ) structures, with shared vibrational and spin–orbit terms. CCSD(T) is in a triple-zeta basis, with MP2's correction to quadruple zeta. A member may never have been made. The check that follows covers only the members that are marked as within it. On 16 measured enthalpies of reductive elimination (of H2, CH4, SiH4 or a halogen, mostly from groups 13 and 14), ωB97M-V is off by a mean of 11 kJ/mol (3.7%), and passes the marks that were set beforehand."], "members": [{"member": "SiH3(NHMe)", "ωB97M-V": 269.4, "PBE0-D3(BJ)": 280.8, "r²SCAN-D4": 290.8, "ωB97M(2)": 274.3, "CCSD(T)": 271.3}, {"member": "GeH3(NHMe)", "ωB97M-V": 140.4, "PBE0-D3(BJ)": 152.8, "r²SCAN-D4": 162.1, "ωB97M(2)": 152.9, "CCSD(T)": 148.3}, {"member": "SnH3(NHMe)", "ωB97M-V": 65.3, "PBE0-D3(BJ)": 67.9, "r²SCAN-D4": 74.6, "ωB97M(2)": 70.2, "CCSD(T)": 63.6}], "agreement": {"margin": 4.0, "all methods": {"on_each_member's_sign": {"agree": 3, "disagree": 0}, "on_each_pair's_order": {"agree": 3, "disagree": 0}}, "PBE0-D3(BJ) against ωB97M-V": {"on_each_member's_sign": {"agree": 3, "disagree": 0}, "on_each_pair's_order": {"agree": 3, "disagree": 0}, "mean_difference": 8.8, "mean_absolute_difference_as_percent_of_the_mean_size": 5.6, "mean_absolute_difference_in_changes_between_members_as_percent_of_their_mean_size": 4.8}, "r²SCAN-D4 against ωB97M-V": {"on_each_member's_sign": {"agree": 3, "disagree": 0}, "on_each_pair's_order": {"agree": 3, "disagree": 0}, "mean_difference": 17.5, "mean_absolute_difference_as_percent_of_the_mean_size": 11.0, "mean_absolute_difference_in_changes_between_members_as_percent_of_their_mean_size": 6.1}, "ωB97M(2) against ωB97M-V": {"on_each_member's_sign": {"agree": 3, "disagree": 0}, "on_each_pair's_order": {"agree": 3, "disagree": 0}, "mean_difference": 7.43, "mean_absolute_difference_as_percent_of_the_mean_size": 4.7, "mean_absolute_difference_in_changes_between_members_as_percent_of_their_mean_size": 3.7}, "CCSD(T) against ωB97M-V": {"on_each_member's_sign": {"agree": 3, "disagree": 0}, "on_each_pair's_order": {"agree": 3, "disagree": 0}, "mean_difference": 2.7, "mean_absolute_difference_as_percent_of_the_mean_size": 2.4, "mean_absolute_difference_in_changes_between_members_as_percent_of_their_mean_size": 4.7}}}, {"quantity": "the saddle point's enthalpy over the separate reactants at 298 K, in kJ/mol", "methods_and_checks": ["Single points, in Gaussian bases, on PBE0-D3(BJ) structures, with shared vibrational and spin–orbit terms. CCSD(T) is in a triple-zeta basis, with MP2's correction to quadruple zeta. A member may never have been made. The check that follows covers only the members that are marked as within it. A check on 9 measured activation energies (of β-hydride elimination from alkyls of B, Al and Ga, and of the decay of SiH4, Si2H6 and GeH4) missed its marks, as only 5 gave a saddle in PBE0. With ωB97M-V added for such saddles, 9 of the same cases give one, and ωB97M-V is off by a mean of 10 kJ/mol (6.3%), and most on Si2H6, whose saddle lies under its products. Its changes between like molecules are 83% off, and too few are clear for a verdict."], "members": [{"member": "SiH3(NHMe)", "ωB97M-V": 288.1, "PBE0-D3(BJ)": 272.7, "r²SCAN-D4": 268.5, "ωB97M(2)": 292.8, "CCSD(T)": 289.6}, {"member": "GeH3(NHMe)", "ωB97M-V": 227.2, "PBE0-D3(BJ)": 215.1, "r²SCAN-D4": 207.3, "ωB97M(2)": 231.9, "CCSD(T)": 227.1}, {"member": "SnH3(NHMe)", "ωB97M-V": 198.1, "PBE0-D3(BJ)": 181.9, "r²SCAN-D4": 172.0, "ωB97M(2)": 198.5, "CCSD(T)": 191.2}], "agreement": {"margin": 4.0, "all methods": {"on_each_member's_sign": {"agree": 3, "disagree": 0}, "on_each_pair's_order": {"agree": 3, "disagree": 0}}, "PBE0-D3(BJ) against ωB97M-V": {"on_each_member's_sign": {"agree": 3, "disagree": 0}, "on_each_pair's_order": {"agree": 3, "disagree": 0}, "mean_difference": -14.6, "mean_absolute_difference_as_percent_of_the_mean_size": 6.1, "mean_absolute_difference_in_changes_between_members_as_percent_of_their_mean_size": 4.6}, "r²SCAN-D4 against ωB97M-V": {"on_each_member's_sign": {"agree": 3, "disagree": 0}, "on_each_pair's_order": {"agree": 3, "disagree": 0}, "mean_difference": -21.9, "mean_absolute_difference_as_percent_of_the_mean_size": 9.2, "mean_absolute_difference_in_changes_between_members_as_percent_of_their_mean_size": 7.2}, "ωB97M(2) against ωB97M-V": {"on_each_member's_sign": {"agree": 3, "disagree": 0}, "on_each_pair's_order": {"agree": 3, "disagree": 0}, "mean_difference": 3.27, "mean_absolute_difference_as_percent_of_the_mean_size": 1.4, "mean_absolute_difference_in_changes_between_members_as_percent_of_their_mean_size": 4.8}, "CCSD(T) against ωB97M-V": {"on_each_member's_sign": {"agree": 3, "disagree": 0}, "on_each_pair's_order": {"agree": 3, "disagree": 0}, "mean_difference": -1.83, "mean_absolute_difference_as_percent_of_the_mean_size": 1.2, "mean_absolute_difference_in_changes_between_members_as_percent_of_their_mean_size": 9.3}}}]}